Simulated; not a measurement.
{"formula": "C8H10O3", "space_group": "P2_1", "property": "refractive index and optical absorption", "method": {"name": "r²SCAN+rVV10 by independent particles, moved to HSE06's gap, without excitons, local fields, phonons or spin–orbit coupling", "program": "dft", "known_error": "In our tests on three crystals of molecules or rare-gas atoms the refractive index was 6 to 9% too high, partly because their relaxed cells are denser than the measured ones."}, "notes": ["Local fields, which are strong in a molecule or a molecular ion, would lower the index most along its bonds, and can halve the birefringence, though they hardly changed a carbonate's.", "The onsets rest on HSE06's gap, which is too narrow in such crystals, and leave out excitons, which lower a real edge and so take back much of that error, or reverse it. In our two tests, that gap lay 0.3 and 0.4 eV above the measured edge of absorption.", "The remaining notes are on the crystal's structure and ground state.", "In a crystal of molecules, the gap in r²SCAN+rVV10 was typically 35 to 45% narrower than by G₀W₀ in our tests."], "values": {"refractive_index_at_long_wavelengths": 1.75, "electronic_permittivity": 3.13, "refractive_index_at_589_nm": 1.82, "refractive_index_at_589_nm_by_polarisation": {"at 29° from a": 1.57, "along b": 1.67, "at 28° from c": 2.22}, "birefringence_at_long_wavelengths": 0.524, "birefringence_at_589_nm": 0.651, "abbe_number": 15, "onset_of_direct_absorption_at_1_per_μm_eV": 3.96, "onset_above_band_gap_eV": 0.53, "onset_of_direct_absorption_at_10_per_μm_eV": 4.22, "direct_absorption_at_589_nm_per_μm": 0, "efficiency_of_an_ideal_solar_cell_0.5_μm_thick_by_direct_absorption_percent": 0.1}, "structure": {"cell": {"a": 4.455, "b": 6.734, "c": 11.897, "beta": 89.07}, "sites": [["C", "2a", 0.016, 0, 0.2824], ["C", "2a", 0.1118, 0.0288, 0.3896], ["C", "2a", 0.152, 0.8115, 0.2323], ["C", "2a", 0.1761, 0.6362, 0.7743], ["C", "2a", 0.2365, 0.635, 0.8848], ["C", "2a", 0.2644, 0.7019, 0.3367], ["C", "2a", 0.2899, 0.8644, 0.4251], ["C", "2a", 0.4249, 0.7871, 0.9393], ["H", "2a", 0.068, 0.1595, 0.4398], ["H", "2a", 0.0826, 0.6022, 0.3653], ["H", "2a", 0.1397, 0.5205, 0.9385], ["H", "2a", 0.2011, 0.1511, 0.7895], ["H", "2a", 0.2749, 0.7524, 0.7222], ["H", "2a", 0.282, 0.8801, 0.9936], ["H", "2a", 0.3483, 0.8537, 0.1809], ["H", "2a", 0.4096, 0.2199, 0.0053], ["H", "2a", 0.4422, 0.0071, 0.6152], ["H", "2a", 0.4603, 0.3824, 0.1219], ["O", "2a", 0.0352, 0.1985, 0.8373], ["O", "2a", 0.4366, 0.8443, 0.5117], ["O", "2a", 0.4701, 0.0938, 0.682]], "relaxed_in": "r²SCAN+rVV10", "starting_structure": "a measured one from the Crystallography Open Database"}, "ground_state": {"method": "r²SCAN+rVV10", "program": "dft", "energy_above_hull_meV_per_atom": 221, "magnetic_order": "none"}, "notes_on_the_results": {"notes": ["Every transition is moved up by 1.20 eV, which makes the least direct gap 3.79 eV, as in HSE06. The band gap in HSE06 is 3.43 eV, and without phonons nothing is absorbed between the two.", "The transition across r²SCAN+rVV10's least direct gap, at Γ, is forbidden or nearly so: its Kane energy 2|p|²/m is under 0.01 eV. The first transition at that point whose mean Kane energy is 1 eV or more lies 0.46 eV higher.", "Some polarisation reaches 1 per μm at 3.87 eV, and at 4.23 eV all of them do, a spread of 0.36 eV. The first polarisation lies at 37° from c and the last at 29° from a, 81° apart.", "Up to 11 eV, the mean ε₂, smoothed by 0.1 eV, has 8 peaks, of which the lowest in energy and the most prominent are 14 at 4.4 eV, 0.75 at 6.9 eV, 0.93 at 8.8 eV and 1.5 at 9.9 eV.", "The mean indices, the absorption, its onsets and the efficiency are from n and k averaged over the three principal polarisations, whose permittivities are the eigenvalues of the complex tensor. The electronic permittivity is the mean of those eigenvalues in the static limit, and so needn't be the mean index squared.", "At photon energies where a polarisation has a negative ε₁ and an ε₂ under 0.05, it reflects light and hardly absorbs it, so its k counts as zero in the absorption, the onsets and the efficiency.", "The remaining notes are on the crystal's structure and ground state.", "Its volume ends 7% smaller than in the measured structure from which it began. The calculation leaves out thermal and zero-point expansion."]}, "run_times": {"this_property": ["HSE06 single point with band energies (42 atoms, 30 k-points, bands at 6 k-points): 28 s on 16 vCPUs (Intel Xeon).", "r²SCAN+rVV10 single point with independent-particle optics (42 atoms, 60 k-points, 30-point k-mesh for the optics, 153 bands, k·p interpolation between the k-points): 15 s on 16 vCPUs (AMD EPYC).", "r²SCAN+rVV10 single point with independent-particle optics (42 atoms, 60 k-points, 1 k-point for the optics, 57 empty bands): 15 s on 16 vCPUs (AMD EPYC).", "Together these used 15 vCPU-minutes."]}}